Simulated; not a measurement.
{"formula": "ScTaCo2Sb2", "space_group": "Pmn2_1", "property": "refractive index and optical absorption", "method": {"name": "r²SCAN by independent particles, moved to HSE06's gap, without excitons, local fields, phonons or spin–orbit coupling", "program": "dft", "known_error": "In our tests on 54 crystals with direct gaps over 1.2 eV, it missed the refractive index measured below the gap by 3% on average, while Abbe numbers were about a quarter too high, and absorption near the edge was often only half the measured."}, "notes": ["If p, d or f levels of Sb form a band edge, spin–orbit coupling mixes them, which can brighten a weak or forbidden transition, though not one that parity forbids, and can shrink the spread between polarisations.", "The onsets share the error of HSE06's gap. In our tests on eight compounds of Cr, Fe, Co or Ni without moments, HSE06's gap was always wider than the measured one, by 0.5 to 2.3 eV, about as much as it lay above plain r²SCAN's.", "The remaining notes are on the crystal's structure and ground state.", "r²SCAN puts the magnetic metals Cr, Fe and Co too low in energy beside many of their compounds, so one that has been made can seem unstable, most of all where that element is among its competing phases."], "caution": "Some of these results are doubtful; see the notes after them.", "structure": {"cell": {"a": 4.22, "b": 8.455, "c": 5.975}, "sites": [["Sc", "2a", 0, 0.1231, 0], ["Ta", "2a", 0, 0.6246, 0.0157], ["Co", "2a", 0, 0.3862, 0.2725], ["Co", "2a", 0, 0.8601, 0.2434], ["Sb", "2a", 0, 0.1241, 0.4999], ["Sb", "2a", 0, 0.6277, 0.5176]], "relaxed_in": "r²SCAN", "starting_structure": "a calculated one from the Open Quantum Materials Database"}, "values": {"refractive_index_at_long_wavelengths": 4.04, "electronic_permittivity": 16.3, "refractive_index_at_589_nm": 5.57, "refractive_index_at_589_nm_by_polarisation": {"along a": 5.54, "along b": 5.73, "along c": 5.45}, "birefringence_at_long_wavelengths": 0.025, "birefringence_at_589_nm": 0.285, "abbe_number": null, "onset_of_direct_absorption_at_1_per_μm_eV": 1.8, "onset_above_band_gap_eV": 0.56, "onset_of_direct_absorption_at_10_per_μm_eV": 2.02, "direct_absorption_at_589_nm_per_μm": 19, "efficiency_of_an_ideal_solar_cell_0.5_μm_thick_by_direct_absorption_percent": 18.2}, "ground_state": {"method": "r²SCAN", "program": "dft", "energy_above_hull_meV_per_atom": 10, "magnetic_order": "none"}, "notes_on_the_results": {"notes": ["Every transition is moved up by 0.25 eV, which makes the least direct gap 1.28 eV, as in HSE06. The band gap in HSE06 is 1.24 eV, and without phonons nothing is absorbed between the two.", "The transition across r²SCAN's least direct gap, at Γ, is forbidden or nearly so: its Kane energy 2|p|²/m is under 0.01 eV. The first transition at that point whose mean Kane energy is 1 eV or more lies 1.48 eV higher.", "Direct absorption that is under 1 per μm, but can still matter in a thick piece, begins at the least direct gap of 1.28 eV.", "Some polarisation reaches 1 per μm at 1.75 eV, and at 1.86 eV all of them do, a spread of 0.11 eV. By axis, it is first reached at 1.75 eV along a, 1.86 eV along b and 1.78 eV along c.", "Up to 8 eV, the mean ε₂, smoothed, has a peak of 26 at 3.0 eV.", "Light of 589 nm lies above the direct gap, so the index there is the real part of a complex one, which we haven't tested and which can change fast with the wavelength. The mean index rises by 0.5065 from 656 to 486 nm, for an Abbe number of 9.0, which doesn't count, since the crystal absorbs at or near those wavelengths.", "Sunlight (AM1.5G) offers 38.3 mA/cm² above the band gap of 1.24 eV, of which a film 500 nm thick on a mirror, with no reflection at its front, absorbs 21.4. With only the radiative loss of a perfect absorber with that gap, a film's efficiency would be 18.2%.", "The remaining notes are on the crystal's structure and ground state.", "The crystal lies 10 meV per atom above another structure of this formula, one from our own calculations in space group I-42d.", "Without spin–orbit coupling, a narrow gap in r²SCAN of a compound of Sb, Te, Hg or Tl can be too wide as well as too narrow."]}, "run_times": {"this_property": ["HSE06 single point with band energies (12 atoms, 108 k-points, bands at 6 k-points): 56 s on 16 vCPUs (AMD EPYC).", "r²SCAN single point with independent-particle optics, 2 runs (12 atoms, 80 k-points): 44 s (1 k-point for the optics, 57 empty bands) and 10 min (83 empty bands) on 4 vCPUs (AMD EPYC).", "Together these used 59 vCPU-minutes."]}}